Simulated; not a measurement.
{"formula": "Mg2In2Se5", "space_group": "P-3m1", "property": "point defect", "of": {"defect": "Sn on In's site"}, "method": {"name": "r²SCAN+rVV10 supercell at one k-point, searched from several starting structures in PBEsol, corrected for its size, and set against HSE06's band edges", "program": "VASP 6.6.1, with our DFT code for the band edges and the permittivity, and pydefect 0.10.1 for the correction"}, "notes": ["Charges from +1 to −1 were calculated, in a supercell of 63 atoms whose images lie 10.6 Å apart. There, at one mean-value k-point, away from Γ, VASP relaxed eleven defect structures with PBEsol, and then, with r²SCAN+rVV10, the best at each charge that the defect held. A relaxation stops, often at its first step in the second functional, once it is predicted to gain under 4 meV more in the first or 8 meV in the second, and that gain is counted. One that runs out of steps may have up to 50 meV left. The size correction (after Kumagai and Oba) uses a static permittivity of 9.0 to 13.5 by axis.", "Only the nearest neighbours are listed, so longer bonds may be left out."], "caution": "Some of these results are doubtful; see the notes after them.", "values": {"host_band_gap_eV": 1.45, "stable_charges": [1, 0], "further_charges_may_be_stable": true, "transition_levels": [{"charges": "+1/0", "above_valence_band_eV": null, "below_conduction_band_eV": null}], "formation_energy_with_fermi_level_at_valence_band_top_eV": {"+1": -0.33, "0": null, "-1": 2.26}, "formation_energy_with_fermi_level_in_mid_gap_eV": 0.4, "growth_for_these_energies": {"favours_the_defect": "most", "chemical_potentials_from_elements_at_0_K_eV": {"Sn": -0.58, "In": -1.18}, "in_equilibrium_with": ["the phases into which the crystal would decompose, in its place", "solid MgSe from the Materials Project", "solid MgIn₂Se₄ from the Materials Project", "solid SnSe₂ from the Materials Project", "solid SnSe from the Materials Project"]}, "unpaired_electrons": {"+1": 0, "0": 1}}, "structure": {"cell": {"a": 4.021, "c": 16.431}, "sites": [["Mg", "2d", "1/3", "2/3", 0.0957], ["In", "2d", "1/3", "2/3", 0.6714], ["Se", "1a", 0, 0, 0], ["Se", "2d", "1/3", "2/3", 0.404], ["Se", "2d", "1/3", "2/3", 0.8233]], "relaxed_in": "r²SCAN+rVV10", "starting_structure": "a calculated one, made by putting other elements into a structure from the Materials Project or the Crystallography Open Database and relaxing it with the learned potential PET-OMat"}, "ground_state": {"method": "r²SCAN+rVV10", "program": "our DFT code", "energy_above_hull_meV_per_atom": 11, "magnetic_order": "none"}, "notes_on_the_results": {"notes": ["Aligned by the mean electrostatic potential, HSE06's valence-band top lies 0.27 eV below r²SCAN+rVV10's, and its conduction-band bottom 0.13 eV above r²SCAN+rVV10's, whose gap is 1.05 eV with the supercell's settings. Unless it is said below, a deep level stays put while those edges move, so its depth changes by that edge's shift.", "It isn't known whether the defect can turn negative.", "At a charge of +1, it has 4 Se at 2.47 to 2.60 Å, where In had 4 Se at 2.50 to 2.63 Å. At a charge of 0 the defect has the localised electron. 27% of its orbital is on one Sn, with 58% in all on four Se nearby. The Sn's 4 bonds to Se, of 2.47 to 2.60 Å, lengthen by between 0.12 and 0.17 Å.", "At a charge of −1 it or the atoms near it can rearrange, but the best such structure that was found misses being stable by 0.09 eV where it comes nearest: it has 4 Se at 2.64 to 2.98 Å, where In had 4 Se at 2.50 to 2.63 Å, and lies 0.8 Å off the site.", "These energies put the crystal 11 meV per atom above its competing phases of other formulas, which is within the functional's error, so it is taken as level with them, which narrows the chemical potentials' range or fixes them.", "The following capture's numbers are only for information, and aren't settled, since the energy of one of its two charges isn't. At a charge of 0 the defect can capture a hole from the valence-band top, which frees 1.05 eV. The atoms then move, by 3.8 amu^½ Å in mass-weighted distance, and give 0.56 eV to phonons, so the emission peaks at 0.49 eV. Of that relaxation, 0.12 eV is the correction for the cell's size, mostly for the ions' polarisation beyond it. The motion and its forces are only those within the cell. By the forces that set off that motion, the phonons' mean energy is 21 meV, and so the Huang–Rhys factor is 27. That makes the band 0.25 eV wide at half its height in the cold, and 0.41 eV at 300 K. The two states' parabolas cross 0.11 eV up, which is the classical barrier to capture without light. Any error in HSE06's gap passes into these energies.", "At a charge of 0 the electron is loosely trapped. In our tests such ones came out up to 1.1 eV deeper than in HSE06, so that charge's energy and levels aren't settled.", "These numbers aren't settled, and are only for information. With the Fermi level at the valence-band top, the formation energy came out at 0.72 eV at a charge of 0. A localised carrier's energy is from an orbital of the distorted cell without it, and moves with its band edge from r²SCAN to HSE06. Counted from the valence-band top, the runs put the level (+1/0) at 1.05 eV.", "With the Fermi level less than 0.33 eV above the valence-band top its energy is below zero, so it would form until it had pushed the Fermi level back.", "The remaining notes are on the crystal's structure and ground state.", "At its size, the gap in r²SCAN+rVV10 is typically 20 to 40% too narrow, by our tests, and can be under half the real one."], "on_the_method": {"known_error": "Twenty donors' levels were 0.15 eV from measured ones on average, but the seven deeper than 0.1 eV were 0.4 off and the worst 1.4; formation energies were 0.5 eV off for Schottky and Frenkel pairs, nearly all in halides, and a like calculation of neutral oxygen vacancies was 0.8 eV off."}}, "run_times": {"this_property": ["Our DFT code, r²SCAN single point, 2 runs (9 atoms): 5 s (72 k-points) and 7 s (225 k-points) on 4 vCPUs.", "Our DFT code, r²SCAN single point with band energies, 2 runs (9 atoms, 72 k-points): 6 s (bands at 4 k-points) and 10 s (bands at 59 k-points) on 4 vCPUs.", "Our DFT code, HSE06 single point (9 atoms, 98 k-points): 62 s on 16 vCPUs (Intel Xeon).", "Our DFT code, r²SCAN single point with band energies (9 atoms, 98 k-points, bands at 4 k-points): 7 s on 4 vCPUs (Intel Xeon 6975P-C).", "Our DFT code, r²SCAN DFPT Γ-point phonons, permittivity and Born charges with their ground state (9 atoms, 144 k-points, 288-point k-mesh for the density and further k-points of its own for the field's response): 3.3 min on 4 vCPUs (AMD EPYC 9R45).", "pydefect, finite-size charge corrections, 16 runs: 2 to 3 s each on 4 vCPUs (Intel Xeon), summing to 34 s.", "Its runs, timed or not, include those on the perfect crystal, and any on an element, but not those behind its hull of competing phases."]}}